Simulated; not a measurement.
{"formula": "TlInTe2", "space_group": "I4/mcm", "property": "sound speeds, the Debye temperature, and rough estimates of the thermal conductivity", "method": {"name": "Christoffel's equation for sound, starting from the crystal as relaxed in optB86b-vdW", "program": "VASP 6.6.1", "run_in": "optB86b-vdW", "by_quantity": ["Debye temperature, longitudinal speed of sound, transverse speed of sound: optB86b-vdW, from the elastic constants"], "in_general": "The elastic constants, from strained cells in the ground state's own method, give the speeds and the Debye temperature. Cahill's model gives the conductivity of a glass, and Slack's formula a rough one for the crystal, with no scattering calculated and the anharmonicity guessed from Poisson's ratio. In our test on 51 measured crystals, with r²SCAN's elastic constants, Slack's was typically off by a factor of 2.6, either way. The ground state's own program gives the stresses. Our own scripts fit the elastic constants to them, and apply the published formulas."}, "structure": {"cell": {"a": 8.505, "c": 7.23}, "sites": [["Tl", "4a", 0, 0, 0.25], ["In", "4b", 0, 0.5, 0.25], ["Te", "8h", 0.1836, 0.6836, 0]], "relaxed_in": "optB86b-vdW", "starting_structure": "a measured one from the Crystallography Open Database"}, "values": {"longitudinal_sound_speed_of_a_polycrystal_in_km/s": 2.49, "shear_sound_speed_of_a_polycrystal_in_km/s": 1.43, "Debye_mean_of_the_sound_speeds_in_km/s": 1.58, "highest_sound_speed_in_any_direction_in_km/s": 2.84, "lowest_sound_speed_in_any_direction_in_km/s": 1.21, "acoustic_impedance_of_a_polycrystal_in_MRayl": 18.2, "Debye_temperature_from_the_elastic_constants_in_K": 147, "least_lattice_thermal_conductivity_at_300_K_by_Cahill's_model_in_W/(m_K)": 0.29, "lattice_thermal_conductivity_at_300_K_by_Slack's_formula_in_W/(m_K)": 1.7}, "notes_on_the_results": {"notes": ["Sound, from the elastic constants by VASP's optB86b-vdW: in a polycrystal 2.49 km/s lengthwise and 1.43 in shear, from a bulk modulus of 25.4 GPa, a shear modulus of 14.9 GPa and a density of 7.30 g/cm³. Its acoustic impedance is 18.2 MRayl.", "The three waves' speeds in km/s are 2.29, 1.48 and 1.42 along a; 2.84, 1.48 and 1.48 along c. Over all directions they range from 1.21 to 2.84.", "Debye temperature: 147 K, from a mean speed of 1.58 km/s, which is over the single crystal's directions and weights the slowest waves most.", "Cahill's model gives 0.29 W/(m K) at 300 K for the conductivity that its lattice would have as a glass, which is roughly the least that it could have.", "Slack's formula gives 1.7 W/(m K) at 300 K, for 8 atoms in the primitive cell and a Grüneisen parameter of 1.52, which is only guessed from Poisson's ratio, 0.25. No scattering of phonons was calculated."]}, "run_times": {"this_calculation": ["The learned potential PET-OMat, finite-difference Hessian to precondition DFT's relaxation, 4 runs (8 atoms): 10 s each on 4 vCPUs (AMD EPYC), summing to 40 s.", "VASP, optB86b-vdW relaxation in a fixed cell for the elastic constants, 4 runs (8 atoms, 10×10×10 k-mesh, 3 steps): 11 to 28 min each on 16 vCPUs, summing to 72 min.", "Together these used 19 vCPU-hours."]}}